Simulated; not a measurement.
{"fragment": "Co(iPr-amd)2", "formula": "CoC16H34N4", "covered_by": "iPr-amd*, 1 in the cell, or 0.7 a nm²", "abbreviations": {"iPr-amd": "N,N'-diisopropylacetamidinate, C8H17N2"}, "face": "CoSi₂(111)", "about": "Part of a network of reactions for the thermal atomic layer deposition of CoSi2 on itself. The slab was cut from the crystal at rev-vdW-DF2's lattice (a = 5.349 Å), and is 10.7 Å thick, with its lowest 50% of atoms held and Si outermost. In rev-vdW-DF2 it had the lowest surface energy of 18 endings of 9 low-index faces that aren't polar, each in its smallest cell, at chemical potentials midway between those of the film's equilibria with its two neighbouring solids. In rev-vdW-DF2's tests of this slab with Cl, CO and an adatom, a finer k-mesh than the energies' moved an energy of adsorption by up to 0.02 eV (1.6%), a wider cell (where the site was the same) by 0.01 eV (1.2%), and more held layers by 0.09 eV (7.5%), where the percentages are of those energies' mean size.", "method": "Plane-wave PAW DFT in our DFT code. rev-vdW-DF2 made the structures and vibrations, from starts that learned potentials proposed, and r²SCAN+rVV10, optB88-vdW and RPBE are single points on those structures. optB88-vdW is close kin to rev-vdW-DF2, so their agreement shows little. RPBE has no dispersion, so it binds large fragments too weakly, to the slab and to each other. A star marks what is adsorbed. Energies are electronic, with no zero-point energy unless they say so. PET-MAD ran with D3 dispersion. The slab is Co48Si96, with its lowest 72 atoms held, in a cell of 1.49 nm² by 32.5 Å, with a dipole correction. Its k-mesh is 2×2 shifted for structures and 3×3 shifted for energies, which are extrapolated from a Gaussian smearing of 0.2 eV. Each energy had a search for lower electronic states. rev-vdW-DF2's also tested for a magnet, and the other methods have spin only where it found one. In a bond or a structure the slab's atoms are marked (s) and the layer's (l), and z is from the slab's highest atom under the layer alone. Atoms count as bonded within 1.22 times the sum of their covalent radii plus 0.1 Å, and hollows of different stacking aren't told apart. Wavenumbers are with the slab held still, so by the reduced mass the stretch of a bond to one of its atoms is too low, by up to about half where that atom is much the lighter. The layer is held still too, so the stretch of a heavy atom's bond to one of its light atoms can be several times too low. The layer's copies are spectators, and whatever the equation names is added to them. Every structure has that same count, which stay whole on the slab but are arranged anew, and its energy is taken against the layer alone, as its own search arranged it, which needn't be the lowest way. What is added can squeeze the spectators into the rest of a small cell, which can cost more than on a wide face at this coverage. Only a metal atom that is added, bare or in a complex, may bond to spectators, and not if one of its ligands is their like. Any other bond to one counts as another species, and so as another step. Whether such a layer would form, or last at a process's temperature, isn't tested here.", "the_layer_alone_in_rev-vdW-DF2": {"copies_by_their_bonds": {"N to 1 Co and 1 Si; N to 1 Si": 1}}, "known_errors": ["Against 9 binding energies of H, O and small molecules on Ru, Rh and Ir, derived from measurements, the mean absolute error was 0.33 eV (29% of the mean size) in rev-vdW-DF2, 0.49 (43%) in r²SCAN+rVV10, 0.33 (29%) in optB88-vdW and 0.29 (25%) in RPBE. In rev-vdW-DF2, all of them were too strong. RPBE's error is mostly that of NH₃ and two alkanes, which it binds too weakly or not at all. In rev-vdW-DF2, 7 differences between them of over 0.2 eV (0.61 on average) were 25% off, and 100% had the right sign. So rev-vdW-DF2 missed our pass mark (0.2 eV and 25%, with differences under 50% off and 85% right in sign). Trends between faces are barely tested. No measured case had a halogen, a precursor or a large ligand, or was on Mo or a compound.", "In all 26 whole reactions that were checked against tabulated enthalpies (of metal halides, carbonyls and RuO₄), all four methods put the way from the gaseous precursor to the film too far uphill, by a mean 1.6 to 1.9 eV a molecule (47% to 57% of the mean size). Their spread doesn't show this error, and how it's shared among the steps is unknown.", "That check is of clean faces. Among spectators only two values were checked, water's binding among O on Ru and CO's barrier to burning among O on Rh (with 0.44 of a layer, against the measured 0.5), and the mean absolute error was 0.18 eV (20% of the mean size) in rev-vdW-DF2, 0.33 (37%) in r²SCAN+rVV10, 0.18 (21%) in optB88-vdW and 0.27 (30%) in RPBE. These are too few for a pass.", "A lower arrangement may exist. A fragment that is no step's reactant has seldom had such a start.", "Of 161 random states and tops on covered faces, a search twice as long from another seed found one lower by over 0.1 eV for 29 (18%), by 1.12 eV at most, and only a higher one for 25. It found one for 1 of the 2 that had none.", "In 14 random cases with no spin in the narrower cells, VASP's r²SCAN+rVV10 gave the saddles' heights over their two ends within 0.008 eV of this program's on average (1.0% of their mean size), and 0.04 eV at worst."], "search": "The learned potential PET-MAD relaxed 56 starts, and then 32 changes to the lowest. The starts brought the free molecule down onto the layer or into a hole in it, or took its poses from the clean face, so a lower form may lie behind a barrier. One more had DFT's state on the clean face, held while the spectators settled. Another learned potential relaxed the lowest again. DFT relaxed 5 of the proposed structures.", "reaction": "Co(iPr-amd)2(g) → Co(iPr-amd)2*", "its_energy_eV": {"covered": {"rev-vdW-DF2": -1.53, "r²SCAN+rVV10": -1.59, "optB88-vdW": -1.95, "RPBE": 2.89, "range": "4.84 eV, 243% of their mean size (0.42 eV without RPBE)", "signs": "differ, but only by RPBE's"}, "clean": {"rev-vdW-DF2": -2.97, "r²SCAN+rVV10": -3.02, "optB88-vdW": -3.19, "RPBE": 0.45}}, "rise_from_the_clean_face_eV": {"rev-vdW-DF2": 1.45, "r²SCAN+rVV10": 1.42, "optB88-vdW": 1.24, "RPBE": 2.44, "range": "1.20 eV, 73% of their mean size (0.21 eV without RPBE)", "signs": "agree"}, "in_rev-vdW-DF2": {"bonded": "Co to 1 Co and 2 Si; N to 1 Si (×2)", "bonded_on_the_clean_face": "Co to 1 Co and 1 Si; N to 1 Si (×2)", "bonds_to_the_slab_Å": {"Co1–Co(s)": [2.34], "Co1–Si(s)": [2.42, 2.71], "N7–Si(s)": [1.83], "N34–Si(s)": [1.9]}, "own_bonds_Å": {"C2–C6": 1.51, "C6–N7": 1.39, "N7–C8": 1.49, "C8–C10": 1.53, "C8–C14": 1.53, "Co1–N18": 1.98, "C6–N18": 1.31, "N18–C19": 1.48, "C19–C21": 1.53, "C19–C25": 1.52, "C29–C33": 1.5, "Co1–N34": 2.11, "C33–N34": 1.45, "N34–C35": 1.51, "C35–C37": 1.53, "C35–C41": 1.53, "C33–N45": 1.28, "N45–C46": 1.48, "C46–C48": 1.54, "C46–C52": 1.53}, "bader_charge_e": -0.92, "bader_charges_e": {"Co1": 0.57, "C2": 0.01, "C6": 0.99, "N7": -1.37, "C8": 0.33, "C10": 0.0, "C14": 0.02, "N18": -1.13, "C19": 0.34, "C21": 0.02, "C25": -0.0, "C29": -0.0, "C33": 0.97, "N34": -1.3, "C35": 0.29, "C37": 0.01, "C41": 0.02, "N45": -1.13, "C46": 0.34, "C48": 0.03, "C52": 0.02}, "work_function_eV": {"the_layer_alone": 3.86, "with_it": 3.18}, "moment_of_the_cell_μB": 2.3, "to_the_nearest_spectators_Å": ["H38–H(l) 1.71"], "structure_Å": "Co1 0.00 0.00 1.65; C2 0.05 -3.93 3.37; H3 0.28 -3.97 4.45; H4 -1.03 -4.12 3.26; H5 0.57 -4.74 2.86; C6 0.42 -2.61 2.74; N7 1.58 -2.54 1.99; C8 2.83 -2.98 2.68; H9 3.61 -2.71 1.95; C10 2.98 -4.47 2.99; H11 2.62 -5.11 2.17; H12 4.05 -4.69 3.10; H13 2.49 -4.76 3.93; C14 3.06 -2.15 3.94; H15 4.02 -2.43 4.41; H16 2.27 -2.32 4.69; H17 3.08 -1.08 3.71; N18 -0.34 -1.54 2.85; C19 -1.47 -1.57 3.79; H20 -1.79 -2.61 3.96; C21 -1.00 -1.02 5.14; H22 -1.82 -1.02 5.86; H23 -0.64 0.01 5.01; H24 -0.17 -1.62 5.54; C25 -2.66 -0.81 3.24; H26 -2.36 0.17 2.85; H27 -3.13 -1.36 2.41; H28 -3.40 -0.66 4.04; C29 0.01 4.10 2.67; H30 0.86 4.48 2.10; H31 0.08 4.44 3.72; H32 -0.89 4.54 2.23; C33 -0.07 2.60 2.65; N34 0.98 1.83 2.03; C35 2.22 1.86 2.91; H36 2.94 1.25 2.35; C37 2.81 3.27 3.06; H38 3.82 3.22 3.48; H39 2.22 3.88 3.76; H40 2.89 3.80 2.10; C41 1.95 1.25 4.28; H42 1.46 0.27 4.19; H43 1.31 1.90 4.89; H44 2.90 1.11 4.81; N45 -0.95 1.89 3.25; C46 -2.00 2.45 4.13; H47 -2.73 1.63 4.23; C48 -1.43 2.71 5.53; H49 -2.25 3.00 6.20; H50 -0.70 3.53 5.52; H51 -0.94 1.82 5.95; C52 -2.79 3.68 3.64; H53 -3.74 3.72 4.19; H54 -3.02 3.63 2.57; H55 -2.26 4.61 3.85; Co(s) 0.43 -0.20 -0.64; Si(s) 1.36 1.81 0.17; Si(s) -1.79 -0.15 0.03; Si(s) 1.52 -2.10 0.22; H(l) 4.85 1.85 3.55"}, "notes": ["Each method takes the free molecule at its own lowest spin, with 1 unpaired electron in rev-vdW-DF2, but 3 in r²SCAN+rVV10 and 3 in RPBE. On the surface they all began from rev-vdW-DF2's spin, so one that favours another may bind it too weakly, by up to several tenths of an eV.", "Co(iPr-amd)2* is bound differently on the clean face (Co to 1 Co and 1 Si; N to 1 Si (×2)), so the two faces' values are of unlike states."], "run_times": ["a search for a fragment's layers with the learned potential PET-MAD (279 atoms): 5,493 s on 16 vCPUs (AMD EPYC).", "anneals by molecular dynamics, and relaxations with a learned potential, and not DFT (171 atoms): 162 s on one shared H100.", "relaxations with a learned potential, and not DFT, 2 runs (171 to 226 atoms): 3 to 4 s each on one shared H100.", "rev-vdW-DF2 relaxation of a slab in our DFT code, 3 runs (171 atoms): 290 to 616 s each on 16 vCPUs (AMD EPYC, Intel Xeon).", "a run of our DFT code that needed more memory (171 atoms): 895 s on 16 vCPUs (AMD EPYC).", "rev-vdW-DF2 single point on a slab in our DFT code, with a search for lower electronic states, 2 runs (171 to 226 atoms): 411 to 531 s each on 32 vCPUs (AMD EPYC).", "a search for a fragment's poses with the learned potential PET-MAD (199 atoms): 2,814 s on 16 vCPUs (AMD EPYC).", "a search for a fragment's poses among spectators with the learned potential PET-MAD (226 atoms): 3,348 s on 16 vCPUs (Intel Xeon).", "a search for spectators' places around a held fragment with the learned potential PET-MAD (226 atoms): 491 s on 16 vCPUs (AMD EPYC).", "rev-vdW-DF2 relaxation of a slab in our DFT code, 5 runs (226 atoms): 389 to 1,160 s each on 32 vCPUs (AMD EPYC, Intel Xeon).", "r²SCAN+rVV10 single point on a slab in our DFT code, with a search for lower electronic states (171 atoms): 559 s on 16 vCPUs (AMD EPYC).", "optB88-vdW single point on a slab in our DFT code, with a search for lower electronic states (171 atoms): 130 s on 16 vCPUs (AMD EPYC).", "RPBE single point on a slab in our DFT code, with a search for lower electronic states (171 atoms): 100 s on 16 vCPUs (AMD EPYC).", "rev-vdW-DF2 single point on a slab in our DFT code, with a search for lower electronic states (171 atoms): 170 s on 16 vCPUs (Intel Xeon).", "rev-vdW-DF2 force constants of an adsorbate by finite differences in our DFT code, 10 runs (226 atoms): 990 to 3,254 s each on 32 vCPUs (AMD EPYC, Intel Xeon).", "r²SCAN+rVV10 single point on a slab in our DFT code, with a search for lower electronic states (226 atoms): 1,411 s on 32 vCPUs (Intel Xeon).", "optB88-vdW single point on a slab in our DFT code, with a search for lower electronic states (226 atoms): 377 s on 32 vCPUs (AMD EPYC).", "RPBE single point on a slab in our DFT code, with a search for lower electronic states (226 atoms): 377 s on 32 vCPUs (AMD EPYC)."]}